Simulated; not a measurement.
{"formula": "La2Ti3O9", "space_group": "P-1", "property": "spin–orbit splittings at the band edges", "method": {"name": "r²SCAN with spin–orbit coupling", "program": "dft", "known_error": "In our tests on 11 semiconductors with no atom heavier than tellurium, r²SCAN's split-off energies were typically 5% under the measured ones (in Carrier and Wei, arXiv:cond-mat/0403409), while its gaps are usually too narrow, and its spin splittings have had only one test against measurement (Sakano et al., arXiv:1205.3005)."}, "notes": ["The bands, and so the gap, were made self-consistent with spin–orbit coupling, with no atom moved.", "The crystal has an inversion, which with time reversal keeps every level twofold, so no band's spins are split.", "Coordinates of k are in the reciprocal axes of the conventional cell.", "The remaining notes are on the crystal's structure and ground state.", "In a wide-gap oxide of Ti, V, Nb, Ta, Mo or W, the gap in r²SCAN is typically 0 to 15% below the measured edge of absorption, by our tests."], "caution": "The crystal's structure or ground state is in some doubt; see the notes after the results.", "values": {"r²SCAN_gap_without_the_coupling_eV": 3.07, "r²SCAN_gap_with_the_coupling_eV": 3.07, "valence_top_at": "near k = (0, 0.17, 0.42)", "conduction_bottom_at": "zone-boundary point k = (0, 0.5, −0.5)", "valence_spin_splitting_meV": 0, "valence_spin_splitting_coefficient_α_eV_Å": 0, "conduction_spin_splitting_meV": 0, "conduction_spin_splitting_coefficient_α_eV_Å": 0}, "structure": {"cell": {"a": 5.839, "b": 7.977, "c": 8.857, "alpha": 108.43, "beta": 107.51, "gamma": 90.93}, "sites": [["La", "2i", 0.1205, 0.1925, 0.2148], ["La", "2i", 0.1936, 0.8172, 0.4193], ["Ti", "2i", 0.2378, 0.5217, 0.0058], ["Ti", "2i", 0.3432, 0.4946, 0.6567], ["Ti", "2i", 0.4239, 0.078, 0.8504], ["O", "2i", -0.0051, 0.3297, 0.9444], ["O", "2i", 0.119, 0.0054, 0.6908], ["O", "2i", 0.1448, 0.3072, 0.4989], ["O", "2i", 0.1576, 0.5658, 0.7954], ["O", "2i", 0.2861, 0.996, 0.0019], ["O", "2i", 0.3454, 0.5406, 0.2394], ["O", "2i", 0.4218, 0.9757, 0.3115], ["O", "2i", 0.4223, 0.6769, 0.6015], ["O", "2i", 0.4448, 0.3242, 0.9322]], "relaxed_in": "r²SCAN", "starting_structure": "a calculated one from the Alexandria database"}, "ground_state": {"method": "r²SCAN", "program": "dft", "energy_above_hull_meV_per_atom": 46, "magnetic_order": "none"}, "notes_on_the_results": {"notes": ["Without the coupling, neither edge is a threefold level that lies clear of the other bands, so no split-off energy is given.", "The remaining notes are on the crystal's structure and ground state.", "Another structure of this formula, one from the Materials Project in space group C2, lies 16 meV per atom below the crystal."]}, "run_times": {"this_property": ["r²SCAN+SOC single point with band energies (28 atoms, 36 k-points, with a search for the band edges over many further k-points): 36 s on 16 vCPUs (AMD EPYC)."]}}